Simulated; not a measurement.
{"formula": "V(PO4)F", "space_group": "P-1", "property": "surface energy and band edges", "of": {"face": "(0 1 -1)", "termination": "O, with P at 1.45 Å beneath it as cut"}, "method": {"name": "r²SCAN+U (U = 1 eV on V) on a slab", "program": "dft"}, "notes": ["The cut isn't flat, but goes round some atoms.", "The cut breaks 5.7 V–O (1.92 Å) bonds per nm², for the two new faces together.", "In the slab, the orbitals that have a U started from the crystal's own filling. The free atoms were slightly shaken. The outer ions' other fillings weren't searched, and one may lie lower.", "The slab is bare and stoichiometric. A learned potential (PET-OMat) chose its cut and starting positions, from which r²SCAN+U relaxed it.", "The remaining notes are on the crystal's structure and ground state.", "r²SCAN+U can choose the wrong magnetic order, or give one to a crystal that really has none.", "A U can give moments to a compound with one d electron that really has none, as it does the metal SrVO₃, and VO₂, whose ions really pair."], "caution": "Some of these results are doubtful; see the notes after them.", "values": {"surface_energy_J_per_m2": null, "ionisation_energy_eV": null, "electron_affinity_eV": null}, "structure": {"cell": {"a": 5.107, "b": 5.133, "c": 7.234, "alpha": 108.01, "beta": 109.4, "gamma": 94.69}, "sites": [["V", "1a", 0, 0, 0], ["V", "1h", 0.5, 0.5, 0.5], ["P", "2i", 0.1221, 0.4253, 0.7613], ["O", "2i", 0.1614, 0.2696, 0.9123], ["O", "2i", 0.1745, 0.6616, 0.4092], ["O", "2i", 0.1874, 0.7447, 0.8867], ["O", "2i", 0.3436, 0.3708, 0.6592], ["F", "2i", 0.32, 0.1509, 0.2658]], "relaxed_in": "r²SCAN+U (U = 1 eV on V)", "starting_structure": "a calculated one from the Alexandria database", "slab": {"atoms": 42, "thickness_A": 14.2, "surface_cell": {"a": 5.11, "b": 7.28, "gamma": 108.3}}}, "ground_state": {"method": "r²SCAN+U", "program": "dft", "energy_above_hull_meV_per_atom": 6, "magnetic_order": "ferromagnetic"}, "notes_on_the_results": {"notes": ["The slab, or the cell that it's set against, may not have kept the crystal's state of spins and orbitals. So its figures are unreliable, and none is given as a value.", "The remaining notes are on the crystal's structure and ground state.", "The crystal lies 6 meV per atom above another structure of this formula, one from the Materials Project in space group C2/c."], "on_the_method": {"known_error": "None applies, since it gives no value."}}, "run_times": {"this_property": ["The learned potential PET-OMat, first guess at the structure, which DFT may not use (14 atoms): 8 s on 4 vCPUs (AMD EPYC).", "The learned potential PET-OMat, screening and relaxations of candidate slabs, 3 runs (at most 96 atoms): from 3.0 min (1 face) to 10 min (16 faces) on 16 vCPUs (Intel Xeon), summing to 17 min.", "r²SCAN+U relaxation in a fixed cell, 7 runs (spin-polarised): from 30 s (14 atoms, 64 k-points, 7 steps) to 7.6 min (42 atoms, 12 k-points, cell with vacuum, 11 steps) on 16 vCPUs (Intel Xeon), summing to 19 min.", "r²SCAN+U single point (14 atoms, 64 k-points, spin-polarised): 35 s on 4 vCPUs (Intel Xeon).", "r²SCAN+U single point, 8 runs (spin-polarised): from 10 s (14 atoms, 72 k-points) to 1.7 min (42 atoms, 24 k-points, cell with vacuum) on 16 vCPUs (Intel Xeon), summing to 6.2 min.", "r²SCAN+U single point with band energies (84 atoms, 8 k-points, bands at 22 k-points, spin-polarised, cell with vacuum): 2.3 min on 16 vCPUs (Intel Xeon).", "r²SCAN+U single point with band energies (14 atoms, 48 k-points, bands at 1 k-point, spin-polarised): 37 s on 4 vCPUs (Intel Xeon).", "HSE06 single point with band energies (14 atoms, 48 k-points, bands at 4 k-points, spin-polarised): 65 s on 16 vCPUs (Intel Xeon).", "HSE06 single point (56 atoms, 6 k-points, spin-polarised, cell with vacuum): 2.9 h on 16 vCPUs (Intel Xeon).", "Together these used 59 vCPU-hours.", "These runs were for 3 cuts of its faces together."]}}